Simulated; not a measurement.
{"material": "amorphous Si₁O₀.₄₄N₁.₀₄ on Ga₂AsP", "family": "amorphous insulators on silicon, germanium and other cubic channels", "design": {"channel": "Ga2AsP", "host": "Si", "guest": "Si", "share": 0.4, "nitrogen": 0.7}, "what": "one periodic stack of amorphous Si₁O₀.₄₄N₁.₀₄ and Ga₂AsP(001), with two interfaces", "formula": "Ga48As20N72O30P20Si63", "method": "A stack is periodic, with two abrupt interfaces on Ga₂AsP(001), and has no native oxide, interlayer, hydrogen or fixed charge. Both of the channel's faces end in Ga. The insulator has just enough extra anions to take the electrons of the faces' cut bonds. The channel is an unstrained, ordered cell of eight atoms, and not a random alloy. The insulator was melted and quenched between the faces by the learned potential PET-MAD, with every mass set to 25 u, under restraints that keep the channel whole, its back bonds free of anions, the anions apart and the film unpolarised. Then r²SCAN relaxed it for up to about eight steps at one k-point, with the channel's inner planes held, and lined up the two sides by the potentials at their atoms. The insulator's edges are medians over 5 cells of the glass alone, which PET-MAD quenched and r²SCAN relaxed. They are from PBE0 with 1/ε∞ of exact exchange, in one snapshot of PET-MAD's zero-point and 300 K vibrations. The channel's edges are HSE06's at r²SCAN's lattice, with the valence edge raised as spin–orbit coupling raises r²SCAN's. The code is our DFT code, but for the channel's lattice and spin–orbit shift and the glass's ε∞, which are VASP's.", "check_against_measurements": {"summary": "This method failed its check, against internal photoemission from one group on 12 channels and photoemission from seven groups on silicon. Between channels, a change in the insulator's conduction edge over the channel's valence edge was 0.68 eV off (root mean square), where 0.5 was allowed and predicting no change gives 0.70. A change of insulator was 0.69 eV off for electrons, against 0.64, and 0.87 for holes, against 0.92. Without silica, both were about twice as far off as predicting no change. Against internal photoemission, the conduction edges of insulators other than silica lay 0.5 eV too low on silicon, on average, and 0.5 eV too high on germanium. Barriers for holes were 0.7 eV too high on average, and Al₂O₃'s and HfO₂'s on silicon 0.9 to 2.3 eV too high. Nine of the alloy channels weren't compared, SiGe among them. The channel's gap, which the barrier for electrons subtracts, is unchecked, as are the density, the permittivity and the bonds.", "properties": {}}, "caveats": ["The potential feels no long-range field, and it sets where the ions near the interface end up, and so the interface's dipole. Melting eight pairs again in r²SCAN moved their mean barriers by up to 0.7 eV, and the standard errors leave that out.", "A stack has a gap if r²SCAN gives it over 0.3 eV at its one k-point. The others are averaged in, and the mean is unsound if they are the majority.", "By our own rule, a cell is partly crystallised if its cations' strongest Bragg peak is over half a perfect crystal's. Glassy ones have 0.15 to 0.4 of it, and some lie between.", "The hybrid's gaps of these glasses can miss those of real films by about 2 eV either way. Silica's is 9.9 eV against a measured 8.9 (Afanas'ev and Stesmans, 2000)."], "this_stack": {"electron_barrier_ev": 3.538, "hole_barrier_ev": 0.435, "r2scan_gap_at_one_k_point_ev": 0.148}, "mean_of_all_stacks": {"electron_barrier_ev": 2.354, "hole_barrier_ev": 1.619, "percent_with_a_gap": 60.0}, "partly_crystallised": false, "strongest_bragg_peak_of_the_cations": 0.286, "mean_atom_of_the_channel_faces": {"bonds_to_insulator_anions": 1.562, "bonds_to_insulator_cations": 0.062, "bonds_along_the_face": 0.0, "share_with_under_four_bonds": 0.5}, "largest_force_left_ev_angstrom": 0.068, "quench_ps": 13.8, "structure_from_learned_potential": {"lattice_angstrom": [[11.115, 0.0, 0.0], [0.0, 11.115, 0.0], [0.0, 0.0, 32.442]], "sites_fractional": [["Ga", 0.0523, 0.0248, 0.4182], ["Ga", 0.2453, 0.2398, 0.4174], ["Ga", 0.0514, 0.5408, 0.4261], ["Ga", 0.213, 0.6948, 0.4306], ["Ga", 0.4983, 0.0503, 0.4356], ["Ga", 0.7187, 0.2566, 0.4333], ["Ga", 0.4558, 0.4588, 0.4342], ["Ga", 0.7662, 0.7616, 0.4263], ["P", 0.1205, 0.3775, 0.3823], ["As", 0.3789, 0.1176, 0.3786], ["P", 0.1342, 0.8611, 0.3849], ["As", 0.3757, 0.6175, 0.3881], ["P", 0.6175, 0.3828, 0.3869], ["As", 0.8692, 0.1262, 0.3907], ["P", 0.6214, 0.8847, 0.393], ["As", 0.8788, 0.6214, 0.3858], ["Ga", 0.9972, 0.2488, 0.3437], ["Ga", 0.2441, 0.9923, 0.341], ["Ga", 0.0028, 0.7497, 0.342], ["Ga", 0.2479, 0.4996, 0.3423], ["Ga", 0.5083, 0.2534, 0.3421], ["Ga", 0.7462, 1.0, 0.3454], ["Ga", 0.5055, 0.7512, 0.3468], ["Ga", 0.7424, 0.5006, 0.3434], ["P", 0.125, 0.125, 0.2998], ["As", 0.375, 0.375, 0.2998], ["P", 0.125, 0.625, 0.2998], ["As", 0.375, 0.875, 0.2998], ["P", 0.625, 0.125, 0.2998], ["As", 0.875, 0.375, 0.2998], ["P", 0.625, 0.625, 0.2998], ["As", 0.875, 0.875, 0.2998], ["Ga", 0.0044, 0.0, 0.257], ["Ga", 0.2456, 0.25, 0.257], ["Ga", 0.0044, 0.5, 0.257], ["Ga", 0.2456, 0.75, 0.257], ["Ga", 0.5044, 0.0, 0.257], ["Ga", 0.7456, 0.25, 0.257], ["Ga", 0.5044, 0.5, 0.257], ["Ga", 0.7456, 0.75, 0.257], ["P", 0.125, 0.375, 0.2141], ["As", 0.375, 0.125, 0.2141], ["P", 0.125, 0.875, 0.2141], ["As", 0.375, 0.625, 0.2141], ["P", 0.625, 0.375, 0.2141], ["As", 0.875, 0.125, 0.2141], ["P", 0.625, 0.875, 0.2141], ["As", 0.875, 0.625, 0.2141], ["Ga", 0.0044, 0.25, 0.1713], ["Ga", 0.2456, 0.0, 0.1713], ["Ga", 0.0044, 0.75, 0.1713], ["Ga", 0.2456, 0.5, 0.1713], ["Ga", 0.5044, 0.25, 0.1713], ["Ga", 0.7456, 0.0, 0.1713], ["Ga", 0.5044, 0.75, 0.1713], ["Ga", 0.7456, 0.5, 0.1713], ["P", 0.125, 0.125, 0.1285], ["As", 0.375, 0.375, 0.1285], ["P", 0.125, 0.625, 0.1285], ["As", 0.375, 0.875, 0.1285], ["P", 0.625, 0.125, 0.1285], ["As", 0.875, 0.375, 0.1285], ["P", 0.625, 0.625, 0.1285], ["As", 0.875, 0.875, 0.1285], ["Ga", 0.0071, 0.0015, 0.087], ["Ga", 0.2477, 0.2508, 0.0852], ["Ga", 0.009, 0.5009, 0.0828], ["Ga", 0.2434, 0.7489, 0.0865], ["Ga", 0.5059, 0.0056, 0.0827], ["Ga", 0.7432, 0.2516, 0.0853], ["Ga", 0.5047, 0.5083, 0.0846], ["Ga", 0.7419, 0.7495, 0.084], ["P", 0.1412, 0.3828, 0.0421], ["As", 0.3834, 0.1431, 0.0409], ["P", 0.1397, 0.8883, 0.0429], ["As", 0.374, 0.6366, 0.0436], ["P", 0.6212, 0.3775, 0.0413], ["As", 0.8881, 0.1337, 0.0457], ["P", 0.6257, 0.8738, 0.0389], ["As", 0.8737, 0.628, 0.0371], ["Ga", 0.0356, 0.2416, 0.002], ["Ga", 0.256, 0.0265, 0.9955], ["Ga", 0.9865, 0.7979, 0.0071], ["Ga", 0.2967, 0.4807, 0.9966], ["Ga", 0.4608, 0.3084, 0.9927], ["Ga", 0.7758, 0.9933, 0.006], ["Ga", 0.4485, 0.7949, 0.9968], ["Ga", 0.7554, 0.4716, 0.9965], ["Si", 0.467, 0.683, 0.9086], ["O", 0.1582, 0.2865, 0.5059], ["Si", 0.2321, 0.4302, 0.7027], ["Si", 0.0788, 0.3377, 0.8727], ["Si", 0.8932, 0.6129, 0.7242], ["O", 0.1392, 0.1336, 0.9777], ["N", 0.3787, 0.3978, 0.6847], ["O", 0.3908, 0.2058, 0.7942], ["Si", 0.1613, 0.9945, 0.5768], ["Si", 0.4702, 0.5742, 0.589], ["N", 0.1208, 0.6159, 0.7989], ["N", 0.5924, 0.4405, 0.8757], ["Si", 0.9493, 0.808, 0.505], ["Si", 0.5641, 0.3131, 0.8988], ["O", 0.4249, 0.9957, 0.4831], ["O", 0.0748, 0.9466, 0.9036], ["N", 0.6472, 0.8357, 0.7522], ["N", 0.7197, 0.9898, 0.6003], ["N", 0.0859, 0.0655, 0.5364], ["Si", 0.3628, 0.3509, 0.7832], ["N", 0.8674, 0.3074, 0.6875], ["Si", 0.769, 0.1053, 0.7907], ["Si", 0.9908, 0.896, 0.645], ["N", 0.2366, 0.4042, 0.7541], ["Si", 0.8673, 0.4523, 0.4975], ["Si", 0.8771, 0.2476, 0.5143], ["O", 0.9196, 0.9202, 0.9726], ["O", 0.6907, 0.1404, 0.6641], ["Si", 0.6906, 0.5377, 0.8951], ["Si", 0.7398, 0.2266, 0.7007], ["Si", 0.9361, 0.6655, 0.896], ["Si", 0.1248, 0.728, 0.8378], ["N", 0.8562, 0.2031, 0.8206], ["O", 0.1105, 0.3542, 0.6865], ["N", 0.1639, 0.1137, 0.448], ["N", 0.842, 0.152, 0.5543], ["N", 0.4755, 0.1886, 0.6984], ["Si", 0.7255, 0.8477, 0.6126], ["N", 0.2667, 0.7096, 0.4871], ["Si", 0.4762, 0.0812, 0.7931], ["Si", 0.1209, 0.669, 0.6722], ["Si", 0.5471, 0.136, 0.6553], ["Si", 0.7089, 0.0929, 0.567], ["N", 0.011, 0.8084, 0.8179], ["Si", 0.2947, 0.1901, 0.8931], ["N", 0.4946, 0.1832, 0.6072], ["N", 0.0282, 0.7157, 0.5386], ["O", 0.9188, 0.3488, 0.9777], ["Si", 0.7838, 0.8445, 0.7652], ["Si", 0.3665, 0.5004, 0.6476], ["Si", 0.3829, 0.0595, 0.7059], ["O", 0.614, 0.8824, 0.5018], ["N", 0.8724, 0.9262, 0.5276], ["N", 0.2228, 0.8576, 0.5572], ["N", 0.5976, 0.0999, 0.533], ["Si", 0.3838, 0.842, 0.834], ["Si", 0.1241, 0.9454, 0.7041], ["Si", 0.5437, 0.2224, 0.5067], ["O", 0.6058, 0.5544, 0.5689], ["N", 0.9779, 0.5524, 0.9318], ["O", 0.4847, 0.3803, 0.7574], ["Si", 0.7851, 0.44, 0.6987], ["O", 0.0741, 0.852, 0.4822], ["Si", 0.404, 0.0489, 0.6034], ["N", 0.6278, 0.0842, 0.8129], ["O", 0.4507, 0.8014, 0.7046], ["Si", 0.0035, 0.2832, 0.7094], ["N", 0.1188, 0.8248, 0.6676], ["Si", 0.4637, 0.3053, 0.5739], ["N", 0.376, 0.926, 0.9683], ["Si", 0.5132, 0.9735, 0.5216], ["O", 0.7295, 0.0735, 0.9619], ["Si", 0.7347, 0.7562, 0.8788], ["N", 0.0158, 0.2053, 0.75], ["Si", 0.9456, 0.0294, 0.5577], ["Si", 0.5011, 0.8494, 0.7506], ["Si", 0.5882, 0.9848, 0.8531], ["N", 0.4069, 0.4341, 0.5971], ["N", 0.0039, 0.507, 0.4797], ["O", 0.9945, 0.9988, 0.682], ["N", 0.5441, 0.2441, 0.9474], ["N", 0.8593, 0.585, 0.5898], ["N", 0.4166, 0.8158, 0.887], ["O", 0.6805, 0.867, 0.8505], ["N", 0.3934, 0.3026, 0.8875], ["N", 0.0334, 0.6376, 0.6303], ["N", 0.2393, 0.0403, 0.7035], ["Si", 0.1621, 0.7795, 0.5173], ["O", 0.7395, 0.1629, 0.7449], ["Si", 0.3486, 0.5964, 0.5106], ["O", 0.61, 0.8032, 0.6403], ["N", 0.0859, 0.8835, 0.7515], ["O", 0.2099, 0.579, 0.9608], ["N", 0.8532, 0.972, 0.7828], ["O", 0.4702, 0.6039, 0.6382], ["N", 0.0458, 0.6356, 0.7182], ["N", 0.261, 0.073, 0.6021], ["Si", 0.1696, 0.4665, 0.7981], ["N", 0.0753, 0.3475, 0.8198], ["O", 0.3688, 0.8037, 0.6266], ["N", 0.1465, 0.198, 0.8853], ["O", 0.0999, 0.504, 0.5662], ["Si", 0.3587, 0.8136, 0.5763], ["N", 0.5606, 0.0085, 0.9059], ["O", 0.4378, 0.7815, 0.7912], ["N", 0.8172, 0.5787, 0.6777], ["N", 0.747, 0.5415, 0.5135], ["N", 0.4416, 0.9842, 0.8329], ["N", 0.8641, 0.8074, 0.9048], ["N", 0.4546, 0.0004, 0.7489], ["N", 0.454, 0.935, 0.5679], ["N", 0.0914, 0.6814, 0.8864], ["N", 0.8106, 0.6176, 0.8689], ["Si", 0.3299, 0.4437, 0.874], ["N", 0.1792, 0.4408, 0.8925], ["Si", 0.0063, 0.215, 0.8003], ["O", 0.2436, 0.8118, 0.8336], ["N", 0.3962, 0.2495, 0.5282], ["Si", 0.898, 0.4204, 0.9337], ["Si", 0.1003, 0.149, 0.4935], ["Si", 0.0136, 0.6123, 0.5789], ["Si", 0.3036, 0.3378, 0.4988], ["Si", 0.6325, 0.1256, 0.9311], ["N", 0.9317, 0.3296, 0.8919], ["O", 0.3824, 0.5706, 0.8914], ["Si", 0.8814, 0.652, 0.6374], ["N", 0.4863, 0.5337, 0.4907], ["Si", 0.1293, 0.5642, 0.9201], ["N", 0.3114, 0.4398, 0.8225], ["N", 0.5938, 0.3389, 0.5401], ["N", 0.7879, 0.3278, 0.4797], ["O", 0.3246, 0.0565, 0.905], ["N", 0.8782, 0.7298, 0.7566], ["Si", 0.5001, 0.3372, 0.7097], ["Si", 0.743, 0.8447, 0.5197], ["N", 0.5777, 0.1889, 0.4567], ["N", 0.9076, 0.0788, 0.8943], ["N", 0.3468, 0.3361, 0.4492], ["N", 0.7162, 0.7667, 0.5645], ["N", 0.0186, 0.9676, 0.5992], ["Si", 0.6047, 0.4795, 0.5195], ["O", 0.462, 0.6783, 0.958], ["N", 0.8178, 0.7666, 0.4803], ["Si", 0.0102, 0.9454, 0.7942], ["N", 0.9479, 0.3687, 0.5337], ["Si", 0.0399, 0.7331, 0.7657], ["N", 0.6897, 0.2114, 0.8911], ["Si", 0.9304, 0.9405, 0.9197], ["Si", 0.4788, 0.842, 0.6577], ["Si", 0.8353, 0.2087, 0.8744], ["N", 0.4651, 0.0011, 0.6552], ["Si", 0.7453, 0.6193, 0.5594], ["N", 0.0614, 0.0713, 0.8215], ["Si", 0.42, 0.9461, 0.918], ["N", 0.2377, 0.5605, 0.6708], ["N", 0.3931, 0.6691, 0.5577], ["Si", 0.0567, 0.069, 0.8748], ["N", 0.7536, 0.4719, 0.9394], ["N", 0.8566, 0.8069, 0.6387], ["Si", 0.0904, 0.4378, 0.5203], ["N", 0.2527, 0.4755, 0.5127], ["N", 0.6512, 0.3607, 0.698], ["O", 0.8424, 0.4843, 0.7435], ["O", 0.9584, 0.1676, 0.4825], ["N", 0.6178, 0.6759, 0.8992]]}, "structure_after_r2scan": {"lattice_angstrom": [[11.115, 0.0, 0.0], [0.0, 11.115, 0.0], [0.0, 0.0, 32.442]], "sites_fractional": [["Ga", 0.0413, 0.0237, 0.4207], ["Ga", 0.2426, 0.2301, 0.4195], ["Ga", 0.0099, 0.4941, 0.4235], ["Ga", 0.2484, 0.7408, 0.4311], ["Ga", 0.4944, 0.047, 0.4364], ["Ga", 0.708, 0.2558, 0.4344], ["Ga", 0.4506, 0.4524, 0.4362], ["Ga", 0.7572, 0.7609, 0.4271], ["P", 0.1207, 0.3686, 0.3815], ["As", 0.3769, 0.1147, 0.3789], ["P", 0.1299, 0.8644, 0.3857], ["As", 0.3756, 0.6162, 0.3893], ["P", 0.6116, 0.3821, 0.3872], ["As", 0.8636, 0.1252, 0.3915], ["P", 0.6178, 0.8838, 0.3925], ["As", 0.8717, 0.6213, 0.3851], ["Ga", 0.9925, 0.2429, 0.343], ["Ga", 0.2431, 0.9926, 0.3406], ["Ga", 0.0027, 0.7461, 0.342], ["Ga", 0.2445, 0.5007, 0.3426], ["Ga", 0.506, 0.251, 0.3424], ["Ga", 0.744, 0.9984, 0.3452], ["Ga", 0.5055, 0.7507, 0.3461], ["Ga", 0.7375, 0.4966, 0.3429], ["P", 0.125, 0.125, 0.2998], ["As", 0.375, 0.375, 0.2998], ["P", 0.125, 0.625, 0.2998], ["As", 0.375, 0.875, 0.2998], ["P", 0.625, 0.125, 0.2998], ["As", 0.875, 0.375, 0.2998], ["P", 0.625, 0.625, 0.2998], ["As", 0.875, 0.875, 0.2998], ["Ga", 0.0044, 0.0, 0.257], ["Ga", 0.2456, 0.25, 0.257], ["Ga", 0.0044, 0.5, 0.257], ["Ga", 0.2456, 0.75, 0.257], ["Ga", 0.5044, 0.0, 0.257], ["Ga", 0.7456, 0.25, 0.257], ["Ga", 0.5044, 0.5, 0.257], ["Ga", 0.7456, 0.75, 0.257], ["P", 0.125, 0.375, 0.2141], ["As", 0.375, 0.125, 0.2141], ["P", 0.125, 0.875, 0.2141], ["As", 0.375, 0.625, 0.2141], ["P", 0.625, 0.375, 0.2141], ["As", 0.875, 0.125, 0.2141], ["P", 0.625, 0.875, 0.2141], ["As", 0.875, 0.625, 0.2141], ["Ga", 0.0044, 0.25, 0.1713], ["Ga", 0.2456, 0.0, 0.1713], ["Ga", 0.0044, 0.75, 0.1713], ["Ga", 0.2456, 0.5, 0.1713], ["Ga", 0.5044, 0.25, 0.1713], ["Ga", 0.7456, 0.0, 0.1713], ["Ga", 0.5044, 0.75, 0.1713], ["Ga", 0.7456, 0.5, 0.1713], ["P", 0.125, 0.125, 0.1285], ["As", 0.375, 0.375, 0.1285], ["P", 0.125, 0.625, 0.1285], ["As", 0.375, 0.875, 0.1285], ["P", 0.625, 0.125, 0.1285], ["As", 0.875, 0.375, 0.1285], ["P", 0.625, 0.625, 0.1285], ["As", 0.875, 0.875, 0.1285], ["Ga", 0.0077, 0.9997, 0.0866], ["Ga", 0.2488, 0.251, 0.0859], ["Ga", 0.004, 0.5039, 0.0838], ["Ga", 0.2406, 0.752, 0.0871], ["Ga", 0.5101, 0.9985, 0.0841], ["Ga", 0.7479, 0.2465, 0.086], ["Ga", 0.5037, 0.5035, 0.0862], ["Ga", 0.7432, 0.7473, 0.0837], ["P", 0.1306, 0.3768, 0.0423], ["As", 0.3772, 0.1271, 0.0432], ["P", 0.1355, 0.8851, 0.0417], ["As", 0.3783, 0.6396, 0.0451], ["P", 0.6269, 0.3762, 0.0432], ["As", 0.8854, 0.1265, 0.0446], ["P", 0.6239, 0.8678, 0.0386], ["As", 0.8722, 0.6249, 0.0362], ["Ga", 0.0259, 0.2353, 0.9998], ["Ga", 0.2503, 0.0184, 0.9934], ["Ga", 0.9841, 0.7921, 0.0044], ["Ga", 0.2347, 0.5291, 0.0067], ["Ga", 0.5095, 0.2486, 0.0022], ["Ga", 0.7749, 0.9832, 0.0046], ["Ga", 0.45, 0.7936, 0.9954], ["Ga", 0.7583, 0.4676, 0.9961], ["Si", 0.4496, 0.6744, 0.9093], ["O", 0.1479, 0.2847, 0.5061], ["Si", 0.2169, 0.425, 0.7038], ["Si", 0.0646, 0.3288, 0.8733], ["Si", 0.8766, 0.6053, 0.725], ["O", 0.1405, 0.135, 0.9781], ["N", 0.3646, 0.3946, 0.6861], ["O", 0.3746, 0.1981, 0.7955], ["Si", 0.1459, 0.9883, 0.5769], ["Si", 0.4557, 0.5685, 0.5899], ["N", 0.104, 0.608, 0.7991], ["N", 0.573, 0.4326, 0.8777], ["Si", 0.9355, 0.7996, 0.505], ["Si", 0.5472, 0.3037, 0.8995], ["O", 0.4147, 0.9872, 0.4818], ["O", 0.0617, 0.9381, 0.9027], ["N", 0.6306, 0.8308, 0.7506], ["N", 0.7158, 0.9839, 0.5989], ["N", 0.0706, 0.0593, 0.5363], ["Si", 0.3467, 0.3433, 0.7844], ["N", 0.8511, 0.2998, 0.6876], ["Si", 0.7524, 0.0986, 0.7901], ["Si", 0.975, 0.8902, 0.6452], ["N", 0.2225, 0.3987, 0.7552], ["Si", 0.8561, 0.4511, 0.4985], ["Si", 0.8671, 0.2449, 0.5145], ["O", 0.9121, 0.9139, 0.9713], ["O", 0.6729, 0.133, 0.6641], ["Si", 0.6727, 0.5295, 0.8957], ["Si", 0.7231, 0.2195, 0.7006], ["Si", 0.9173, 0.6574, 0.8949], ["Si", 0.1077, 0.7205, 0.8367], ["N", 0.8395, 0.1963, 0.8204], ["O", 0.0957, 0.3495, 0.6874], ["N", 0.157, 0.1084, 0.4497], ["N", 0.8286, 0.1472, 0.5529], ["N", 0.4578, 0.1829, 0.6993], ["Si", 0.7124, 0.843, 0.6133], ["N", 0.2559, 0.7052, 0.4866], ["Si", 0.4587, 0.0733, 0.7934], ["Si", 0.1054, 0.6645, 0.6731], ["Si", 0.5288, 0.1311, 0.6563], ["Si", 0.6956, 0.0887, 0.5668], ["N", 0.995, 0.8031, 0.8179], ["Si", 0.2796, 0.1805, 0.894], ["N", 0.4799, 0.1776, 0.6075], ["N", 0.0145, 0.7068, 0.5384], ["O", 0.9077, 0.3458, 0.9781], ["Si", 0.7666, 0.8386, 0.7642], ["Si", 0.3514, 0.4972, 0.6493], ["Si", 0.3638, 0.0548, 0.7068], ["O", 0.6014, 0.8749, 0.5016], ["N", 0.8599, 0.9196, 0.526], ["N", 0.2086, 0.8507, 0.5568], ["N", 0.5844, 0.0927, 0.5325], ["Si", 0.368, 0.8329, 0.8338], ["Si", 0.1069, 0.9409, 0.7042], ["Si", 0.5325, 0.2176, 0.5078], ["O", 0.5923, 0.5494, 0.5699], ["N", 0.9589, 0.5441, 0.9309], ["O", 0.469, 0.373, 0.759], ["Si", 0.7694, 0.4321, 0.6994], ["O", 0.0604, 0.8414, 0.4812], ["Si", 0.389, 0.0438, 0.6034], ["N", 0.6115, 0.0756, 0.8126], ["O", 0.4335, 0.7949, 0.7043], ["Si", 0.9882, 0.2756, 0.7092], ["N", 0.1027, 0.8197, 0.6678], ["Si", 0.4497, 0.3, 0.5751], ["N", 0.3737, 0.9224, 0.9685], ["Si", 0.5007, 0.9664, 0.5217], ["O", 0.7115, 0.0697, 0.9647], ["Si", 0.7159, 0.7472, 0.879], ["N", 0.9993, 0.1983, 0.75], ["Si", 0.9293, 0.0221, 0.5578], ["Si", 0.4846, 0.8432, 0.75], ["Si", 0.5739, 0.9749, 0.8517], ["N", 0.3934, 0.4291, 0.5978], ["N", 0.9958, 0.5046, 0.4788], ["O", 0.9774, 0.9939, 0.6817], ["N", 0.5303, 0.2282, 0.948], ["N", 0.8454, 0.5774, 0.5908], ["N", 0.4009, 0.8068, 0.8873], ["O", 0.6628, 0.8553, 0.8498], ["N", 0.3788, 0.2934, 0.8901], ["N", 0.0186, 0.6293, 0.6315], ["N", 0.2207, 0.0369, 0.7031], ["Si", 0.1466, 0.7719, 0.5178], ["O", 0.7213, 0.1553, 0.7447], ["Si", 0.3399, 0.5912, 0.5111], ["O", 0.5941, 0.8012, 0.6399], ["N", 0.0672, 0.8781, 0.7513], ["O", 0.1798, 0.5981, 0.9612], ["N", 0.8357, 0.9653, 0.7827], ["O", 0.4559, 0.5995, 0.6389], ["N", 0.0284, 0.6316, 0.7187], ["N", 0.2466, 0.068, 0.6007], ["Si", 0.1531, 0.4592, 0.7988], ["N", 0.0593, 0.3411, 0.8207], ["O", 0.353, 0.798, 0.6264], ["N", 0.1319, 0.1888, 0.8859], ["O", 0.089, 0.5005, 0.5664], ["Si", 0.3447, 0.8085, 0.5764], ["N", 0.5508, 0.9968, 0.9051], ["O", 0.4224, 0.7743, 0.7909], ["N", 0.801, 0.5713, 0.6784], ["N", 0.7357, 0.5377, 0.5147], ["N", 0.425, 0.9755, 0.8335], ["N", 0.8463, 0.799, 0.9046], ["N", 0.4356, 0.9932, 0.7493], ["N", 0.44, 0.9294, 0.5676], ["N", 0.0715, 0.6735, 0.8852], ["N", 0.7908, 0.609, 0.8691], ["Si", 0.3146, 0.4343, 0.8757], ["N", 0.1639, 0.4315, 0.8958], ["Si", 0.9901, 0.209, 0.8], ["O", 0.2287, 0.8009, 0.8341], ["N", 0.3847, 0.2455, 0.5284], ["Si", 0.8821, 0.4112, 0.9324], ["Si", 0.0902, 0.146, 0.4949], ["Si", 0.9994, 0.6052, 0.5804], ["Si", 0.2943, 0.3353, 0.4995], ["Si", 0.6219, 0.1127, 0.9295], ["N", 0.9169, 0.3181, 0.8923], ["O", 0.3633, 0.5621, 0.8938], ["Si", 0.8667, 0.6454, 0.6387], ["N", 0.4773, 0.5281, 0.4914], ["Si", 0.1084, 0.5598, 0.9188], ["N", 0.2945, 0.4301, 0.8243], ["N", 0.5828, 0.333, 0.5412], ["N", 0.7785, 0.3273, 0.4799], ["O", 0.3117, 0.0473, 0.9064], ["N", 0.8593, 0.7219, 0.7574], ["Si", 0.4843, 0.331, 0.7112], ["Si", 0.7297, 0.8376, 0.5204], ["N", 0.5669, 0.1889, 0.457], ["N", 0.8924, 0.0697, 0.894], ["N", 0.3366, 0.3352, 0.4496], ["N", 0.7032, 0.7613, 0.5652], ["N", 0.0037, 0.9595, 0.5988], ["Si", 0.5948, 0.4734, 0.5212], ["O", 0.4415, 0.6703, 0.9592], ["N", 0.8043, 0.7564, 0.4806], ["Si", 0.9924, 0.9396, 0.7937], ["N", 0.9387, 0.3668, 0.5334], ["Si", 0.0215, 0.7284, 0.7657], ["N", 0.675, 0.2042, 0.8912], ["Si", 0.917, 0.931, 0.9174], ["Si", 0.4623, 0.8379, 0.6577], ["Si", 0.8201, 0.1996, 0.8735], ["N", 0.4479, 0.9961, 0.6549], ["Si", 0.732, 0.6144, 0.5608], ["N", 0.0453, 0.0651, 0.8212], ["Si", 0.4095, 0.9377, 0.9169], ["N", 0.2229, 0.5566, 0.6722], ["N", 0.3809, 0.664, 0.5577], ["Si", 0.0424, 0.061, 0.8739], ["N", 0.7372, 0.4601, 0.9398], ["N", 0.8421, 0.7999, 0.6394], ["Si", 0.0824, 0.4334, 0.5211], ["N", 0.2424, 0.4729, 0.5129], ["N", 0.6349, 0.3534, 0.6985], ["O", 0.8279, 0.4757, 0.744], ["O", 0.9505, 0.17, 0.4817], ["N", 0.6006, 0.6678, 0.901]]}, "definitions": "The barrier for holes is the channel's valence edge less the insulator's, and that for electrons is the insulator's conduction edge less the channel's. By our own rule, the glass's valence edge passes over one filled level for every 20 anions, which in oxides usually puts it 0.2 to 0.7 eV under the highest, and with nitrogen can put it further. Its conduction edge passes over up to as many empty levels that are spread over fewer than ten atoms.", "run_times": ["r²SCAN and HSE06 on the channel's crystal in our DFT code (8 atoms): 49 s on 16 vCPUs (AMD EPYC).", "melt, quench and vibrations of the glass with PET-MAD, 6 runs (129 atoms): 2,822 to 3,154 s each on 4 vCPUs (AMD EPYC).", "r²SCAN relaxation of the glass in our DFT code, 5 runs (129 atoms): 83 to 142 s each on 16 vCPUs (AMD EPYC, Intel Xeon).", "levels of the glass in our DFT code, once with HSE06 and twice with dielectric-dependent PBE0, 5 runs (129 atoms): 141 to 441 s each on 16 vCPUs (AMD EPYC, Intel Xeon).", "r²SCAN relaxation of the glass in our DFT code, with no result: 363 s on 16 vCPUs (Intel Xeon).", "melt and quench of the insulator on the channel with PET-MAD, 10 runs (253 atoms): 692 to 1,811 s each on 16 vCPUs (AMD EPYC, Intel Xeon).", "r²SCAN relaxation of the stack in our DFT code, 10 runs (253 atoms): 152 to 381 s each on 16 vCPUs (AMD EPYC, Intel Xeon)."]}